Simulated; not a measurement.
{"material": "amorphous SiO₂/largely crystalline HfO₂ with an oxide layer of Ta", "family": "dipole layers between amorphous silica and largely crystalline hafnia", "design": {"dopant": "Ta", "codopant": null, "share": 50}, "added_cations_1e14_per_cm2": {"Ta": 7.26}, "method": "Learned potentials made this structure. NEP89 quenched the two films, and PET-MAD relaxed them, and then, with every mass set to 25 u, melted the middle of the stack at 5000 K, held it at 3200 K for 4.5 ps, cooled it to 1400 K in 9 ps and then to 100 K, and relaxed it. r²SCAN at 500 eV (PAW, Γ point, dipole correction) then relaxed it for up to 12 steps, towards 0.12 eV/Å. Atoms tagged 0 stayed where the potentials put them, and those tagged 2 moved as one body. The undoped stacks' and crystalline oxides' values were calculated beforehand in the DFT code, with the same PAW files. A threshold shift is the vacuum step of a blank, which is the same stack with a layer of HfO₂, less this stack's.", "check_against_measurements": "This method missed its check: for six elements, differences between mean shifts were 0.32 V off, where 0.25 was allowed and predicting no change gives 0.44. That supports a large change's direction, and not its size. The other quantities are unchecked.", "limits": "There is no silicon channel, gate metal or fixed charge, and the layer was put at the interface by hand. The potentials have no explicit long-range electrostatics. PET-MAD's energies favour large dipoles more than r²SCAN's do, so it probably exaggerates differences between layers. The slab's free faces can set its gap. The melt's height is fixed by an assumed volume for each oxide, which the added thickness mostly repeats.", "note": "This is one small glass. Its step scatters from glass to glass by 0.6 to 1.2 V, depending on the layer, so only the mean of many is a prediction. A state's shares are as the DFT code divides it among the atoms, and another division would give other shares.", "zero_of_the_shifts": "The blank only adds HfO₂ to HfO₂, which should shift nothing, yet its vacuum step lies 0.26 ± 0.05 V from that of the stack with no layer, for an unknown cause. So the zero of these shifts is unsure by about that much, and those from the blank were mostly more negative than the measured ones. This layer's mean shift is negative from the blank and positive from the stack with no layer, so the calculation doesn't show which way it moves a threshold.", "threshold_shift_of_all_cells_V": {"mean": -0.119, "standard_error": 0.067, "cells": 127, "mean_from_the_stack_with_no_layer": 0.142}, "r2SCAN": {"vacuum_step_hafnia_less_silica_eV": -1.466, "slab_gap_eV": 3.962, "highest_filled_state_shares": {"Si": 0.02, "O": 0.96, "Hf": 0.01, "Ta": 0.01}, "lowest_empty_state_shares": {"Si": 0.01, "O": 0.37, "Hf": 0.07, "Ta": 0.56}, "threshold_shift_V": -0.617, "largest_force_left_eV_per_angstrom": 0.118, "dopants": {"Ta": {"effective_coordination_number": 5.12, "oxygen_bond_angstrom": 1.935, "share_of_its_oxygens_on_Si": 0.43, "share_of_its_oxygens_on_Hf": 0.49}}, "Si_O_Si_bridges": 39, "oxygens_on_one_Si": 18, "O_O_bonds": 0}, "structure_from_the_learned_potentials": {"cell_angstrom": [10.5, 10.5, 30.0], "elements": "Si Si Si O O Si O Si O O O O O Si O Si O Si O O O Si O O Si O O O O O Si Si Si O Si Si O Si O O O O Si O Si O O O O O Si Si O O O Si Si O O O Si O O Si O O O O O O O O Hf O O O Hf O O O O O O O O O O O Hf Hf O O O O Hf O Hf Hf Hf Hf Hf O O O O Hf O Hf O Hf Hf O O O O Hf O O Hf O Hf Hf Hf O O Hf Hf O Hf Hf O O O O Hf O O O O O O O O O Ta O O O Ta Ta O O O O O O O Ta O O O O O Ta O Ta O O Ta O Ta O", "tags": "1000001001111010101000100000111111001100000110100011111111101111011010001222122122122221111112211121212112121222112111222112211122122121112212211111111111111111111111111111", "positions_angstrom": [[3.791, 5.82, 11.445], [4.351, 6.326, 9.001], [2.448, 8.462, 8.152], [2.838, 4.144, 6.312], [7.627, 9.33, 5.455], [5.653, 1.527, 7.902], [4.916, 0.913, 9.267], [7.677, 0.293, 6.149], [6.146, 0.677, 6.582], [5.412, 0.338, 12.9], [6.402, 8.104, 12.428], [3.921, 7.022, 10.418], [3.437, 7.76, 16.815], [7.079, 5.138, 6.255], [7.626, 9.831, 11.084], [1.261, 4.443, 6.562], [0.714, 3.336, 10.441], [0.442, 7.311, 6.503], [3.616, 10.008, 11.36], [1.574, 8.473, 6.769], [0.241, 3.421, 5.761], [9.214, 2.897, 6.077], [6.142, 4.569, 15.933], [8.537, 1.519, 5.418], [8.112, 7.9, 6.085], [5.745, 7.101, 8.843], [7.882, 7.853, 7.706], [10.353, 6.924, 7.954], [5.055, 2.193, 16.472], [10.191, 9.967, 11.792], [0.133, 7.461, 9.451], [9.127, 9.943, 10.548], [6.735, 6.657, 11.74], [0.385, 6.044, 10.239], [7.291, 6.694, 8.695], [4.309, 4.074, 6.991], [2.896, 2.712, 11.928], [3.887, 10.226, 12.982], [3.362, 9.729, 8.5], [4.557, 2.524, 7.303], [8.149, 4.062, 5.693], [8.451, 0.153, 7.567], [8.473, 1.536, 8.435], [9.479, 8.501, 9.868], [3.544, 0.194, 9.829], [7.405, 5.312, 7.847], [1.466, 8.361, 9.442], [3.285, 7.091, 8.067], [7.002, 2.208, 8.505], [9.685, 7.836, 5.65], [3.434, 9.08, 15.748], [4.752, 3.728, 16.054], [7.596, 6.55, 10.312], [2.751, 4.895, 10.49], [3.999, 3.606, 14.593], [10.055, 0.582, 12.983], [1.746, 5.818, 13.593], [9.202, 0.904, 9.77], [3.803, 8.997, 14.111], [4.376, 4.826, 8.425], [1.595, 2.167, 11.12], [5.43, 5.599, 11.745], [0.652, 1.709, 12.424], [1.24, 4.716, 9.786], [0.984, 4.418, 8.182], [2.2, 1.144, 9.998], [1.434, 4.273, 13.459], [9.368, 2.627, 7.675], [4.876, 2.755, 19.02], [7.318, 6.586, 5.52], [1.026, 5.926, 5.924], [5.529, 4.662, 6.065], [1.724, 9.952, 20.487], [3.903, 6.301, 22.759], [6.39, 1.054, 24.518], [3.903, 9.8, 22.761], [6.412, 2.785, 20.466], [6.432, 6.301, 22.561], [1.185, 6.297, 22.582], [2.64, 4.664, 20.746], [6.389, 4.552, 24.516], [3.59, 1.047, 24.579], [4.66, 9.984, 16.434], [8.83, 8.049, 24.582], [1.144, 4.547, 24.538], [6.39, 8.057, 24.511], [9.159, 2.794, 22.767], [2.317, 3.395, 18.748], [6.447, 9.663, 20.267], [4.019, 7.924, 18.916], [2.553, 8.053, 20.4], [10.292, 6.277, 19.159], [5.179, 4.486, 20.854], [6.432, 9.808, 22.557], [2.442, 6.298, 24.162], [6.283, 0.365, 18.308], [1.308, 6.346, 20.506], [9.143, 4.488, 19.287], [10.277, 1.046, 23.062], [9.51, 0.95, 19.074], [7.683, 9.799, 24.146], [0.05, 8.05, 20.955], [1.186, 9.799, 22.581], [7.039, 9.684, 14.828], [2.545, 6.207, 18.713], [2.441, 2.796, 24.162], [8.364, 10.068, 19.936], [10.274, 4.545, 23.064], [5.195, 8.01, 20.878], [7.682, 6.298, 24.149], [2.441, 9.798, 24.162], [9.159, 9.796, 22.765], [8.481, 4.043, 17.455], [2.571, 1.225, 20.617], [6.434, 2.797, 22.559], [1.416, 2.833, 20.526], [1.957, 9.646, 15.947], [0.369, 9.724, 18.994], [7.682, 2.795, 24.148], [3.59, 8.048, 24.578], [5.021, 4.55, 23.042], [6.81, 9.211, 16.762], [6.544, 6.331, 20.345], [1.187, 2.792, 22.58], [3.905, 2.799, 22.763], [9.341, 8.183, 19.28], [10.5, 9.665, 16.125], [5.038, 6.044, 18.934], [5.02, 8.052, 23.04], [5.022, 1.05, 23.042], [3.702, 9.96, 19.007], [1.146, 8.049, 24.539], [8.828, 4.545, 24.58], [3.002, 0.849, 13.727], [10.275, 8.048, 23.064], [0.039, 4.502, 20.948], [0.04, 1.099, 20.858], [7.838, 6.216, 18.548], [1.146, 1.05, 24.539], [8.832, 1.044, 24.581], [10.394, 1.103, 17.141], [9.16, 6.298, 22.77], [3.589, 4.55, 24.577], [7.657, 4.623, 20.601], [2.541, 2.707, 13.828], [8.426, 0.803, 13.068], [0.899, 4.615, 16.969], [8.74, 9.345, 17.425], [4.515, 0.96, 17.868], [7.57, 5.525, 16.699], [6.959, 7.293, 16.265], [0.434, 7.63, 16.96], [3.814, 4.515, 17.109], [2.072, 6.317, 15.078], [9.39, 8.386, 14.727], [2.652, 1.396, 17.472], [5.646, 0.969, 20.92], [9.238, 6.751, 13.99], [8.11, 2.346, 19.571], [5.99, 8.449, 18.568], [7.894, 6.168, 12.813], [0.025, 2.834, 18.916], [7.807, 7.85, 20.564], [1.217, 2.593, 17.21], [3.065, 6.233, 12.789], [1.695, 6.302, 16.914], [1.42, 2.503, 15.354], [0.379, 6.577, 13.126], [7.02, 9.941, 12.95], [9.018, 5.599, 15.413], [3.868, 4.48, 19.213], [0.004, 0.2, 14.456]]}, "structure_after_r2SCAN": {"cell_angstrom": [10.5, 10.5, 30.0], "elements": "Si Si Si O O Si O Si O O O O O Si O Si O Si O O O Si O O Si O O O O O Si Si Si O Si Si O Si O O O O Si O Si O O O O O Si Si O O O Si Si O O O Si O O Si O O O O O O O O Hf O O O Hf O O O O O O O O O O O Hf Hf O O O O Hf O Hf Hf Hf Hf Hf O O O O Hf O Hf O Hf Hf O O O O Hf O O Hf O Hf Hf Hf O O Hf Hf O Hf Hf O O O O Hf O O O O O O O O O Ta O O O Ta Ta O O O O O O O Ta O O O O O Ta O Ta O O Ta O Ta O", "tags": "1000001001111010101000100000111111001100000110100011111111101111011010001222122122122221111112211121212112121222112111222112211122122121112212211111111111111111111111111111", "positions_angstrom": [[3.827, 5.636, 11.44], [4.351, 6.326, 9.001], [2.448, 8.462, 8.152], [2.838, 4.144, 6.312], [7.627, 9.33, 5.455], [5.653, 1.527, 7.902], [4.927, 0.908, 9.266], [7.677, 0.293, 6.149], [6.146, 0.677, 6.582], [5.462, 0.041, 12.982], [6.516, 7.883, 12.375], [3.897, 6.896, 10.463], [3.542, 7.213, 16.673], [7.079, 5.138, 6.255], [7.61, 9.739, 11.009], [1.261, 4.443, 6.562], [0.732, 3.25, 10.441], [0.442, 7.311, 6.503], [3.74, 9.826, 11.269], [1.574, 8.473, 6.769], [0.241, 3.421, 5.761], [9.214, 2.897, 6.077], [6.467, 3.961, 15.764], [8.537, 1.519, 5.418], [8.112, 7.9, 6.085], [5.745, 7.101, 8.843], [7.882, 7.853, 7.706], [10.353, 6.924, 7.954], [5.413, 1.531, 16.303], [10.197, 9.823, 11.693], [0.157, 7.416, 9.448], [9.114, 9.874, 10.474], [6.797, 6.432, 11.696], [0.421, 5.995, 10.219], [7.291, 6.694, 8.695], [4.309, 4.074, 6.991], [2.951, 2.499, 11.871], [3.961, 9.874, 12.908], [3.362, 9.729, 8.5], [4.557, 2.524, 7.303], [8.149, 4.062, 5.693], [8.451, 0.153, 7.567], [8.473, 1.536, 8.435], [9.462, 8.434, 9.8], [3.585, 0.139, 9.828], [7.405, 5.312, 7.847], [1.479, 8.334, 9.45], [3.285, 7.091, 8.067], [7.002, 2.208, 8.505], [9.685, 7.836, 5.65], [3.561, 8.539, 15.611], [5.11, 3.068, 15.917], [7.643, 6.442, 10.273], [2.756, 4.751, 10.505], [4.292, 3.039, 14.491], [10.109, 0.377, 12.929], [1.809, 5.485, 13.601], [9.19, 0.874, 9.765], [3.883, 8.578, 13.957], [4.376, 4.826, 8.425], [1.588, 2.044, 11.097], [5.473, 5.41, 11.649], [0.66, 1.546, 12.382], [1.25, 4.644, 9.791], [0.984, 4.418, 8.182], [2.19, 1.009, 9.994], [1.626, 3.92, 13.611], [9.368, 2.627, 7.675], [5.113, 2.087, 18.865], [7.318, 6.586, 5.52], [1.026, 5.926, 5.924], [5.529, 4.662, 6.065], [2.035, 9.345, 20.294], [4.188, 5.643, 22.571], [6.675, 0.397, 24.33], [4.188, 9.143, 22.572], [6.673, 2.13, 20.282], [6.717, 5.644, 22.373], [1.47, 5.639, 22.394], [2.925, 4.035, 20.588], [6.674, 3.895, 24.327], [3.876, 0.39, 24.391], [4.842, 9.378, 16.277], [9.115, 7.391, 24.393], [1.43, 3.89, 24.35], [6.675, 7.4, 24.323], [9.444, 2.136, 22.578], [2.547, 2.826, 18.588], [6.741, 9.011, 20.095], [4.272, 7.3, 18.722], [2.826, 7.414, 20.227], [10.737, 5.571, 18.831], [5.449, 3.82, 20.664], [6.717, 9.15, 22.369], [2.727, 5.64, 23.974], [6.506, -0.27, 18.174], [1.624, 5.685, 20.33], [9.406, 3.835, 19.104], [10.562, 0.388, 22.873], [9.746, 0.314, 18.892], [7.968, 9.142, 23.958], [0.293, 7.329, 20.733], [1.471, 9.142, 22.392], [7.261, 9.272, 14.73], [2.832, 5.59, 18.514], [2.726, 2.139, 23.973], [8.652, 9.429, 19.793], [10.559, 3.888, 22.876], [5.481, 7.37, 20.694], [7.968, 5.641, 23.96], [2.726, 9.141, 23.974], [9.444, 9.139, 22.576], [8.824, 3.448, 17.226], [2.866, 0.623, 20.422], [6.719, 2.14, 22.37], [1.68, 2.2, 20.352], [2.09, 9.112, 15.823], [0.652, 9.137, 18.846], [7.967, 2.138, 23.959], [3.875, 7.39, 24.39], [5.306, 3.893, 22.854], [7.045, 8.665, 16.617], [6.831, 5.706, 20.17], [1.472, 2.135, 22.391], [4.19, 2.142, 22.574], [9.681, 7.575, 19.038], [10.642, 9.212, 15.936], [5.318, 5.425, 18.772], [5.305, 7.394, 22.852], [5.307, 0.393, 22.853], [3.898, 9.333, 18.827], [1.431, 7.392, 24.35], [9.114, 3.888, 24.391], [2.996, 0.446, 13.598], [10.56, 7.391, 22.876], [0.294, 3.889, 20.76], [0.32, 0.472, 20.68], [8.169, 5.582, 18.373], [1.431, 0.392, 24.35], [9.117, 0.387, 24.392], [10.649, 0.552, 16.995], [9.445, 5.64, 22.581], [3.874, 3.892, 24.388], [7.916, 3.98, 20.406], [2.722, 2.331, 13.765], [8.488, 0.61, 13.074], [1.166, 4.068, 16.8], [8.936, 8.996, 17.286], [4.748, 0.345, 17.707], [7.887, 4.935, 16.517], [7.348, 6.748, 16.086], [0.333, 7.213, 17.029], [4.201, 3.805, 17.014], [1.864, 6.107, 15.078], [9.603, 7.93, 14.576], [2.927, 0.86, 17.262], [5.925, 0.316, 20.748], [9.357, 6.304, 13.848], [8.36, 1.744, 19.342], [6.226, 7.824, 18.37], [7.927, 5.824, 12.731], [0.278, 2.212, 18.764], [8.091, 7.206, 20.32], [1.459, 2.042, 17.065], [3.176, 5.909, 12.867], [1.638, 5.849, 16.95], [1.555, 1.98, 15.218], [0.453, 6.086, 12.909], [7.106, 9.714, 12.902], [9.319, 5.072, 15.224], [4.162, 3.844, 19.028], [0.112, -0.17, 14.325]]}, "run_times": ["melt and quench of 2 cells with the learned potential PET-MAD, 64 runs (172 atoms): 2,169 to 5,211 s each on 4 vCPUs (AMD EPYC, Intel Xeon).", "r²SCAN relaxation, 128 runs (172 atoms): 123 to 933 s each on 16 vCPUs (AMD EPYC, Intel Xeon).", "HSE06 single point, 4 runs (172 atoms): 501 to 856 s each on 16 vCPUs (AMD EPYC, Intel Xeon)."]}